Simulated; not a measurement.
{"film": "amorphous Ga–Zn oxide (Ga:Zn = 1:5)", "defect": "one H in an oxygen vacancy", "method": "Plane-wave PAW DFT in VASP 6.6.1, with the potentials In_d, Ga_d_GW, Zn, O and H, at 450 eV, in a periodic amorphous cell of about 72 metal atoms, made self-consistent at the one k-point (¼, ¼, ¼). Each run begins with a rough one in PBEsol, which in a charged cell gives a BRMIX warning, as it starts from neutral atoms. Every run is a single point at a structure that r²SCAN relaxed in our DFT code, in a cell that a learned potential had quenched. A defect's structure is a minimum from a search about one site. It needn't be the lowest there, nor its charge the stable one. The cell has one defect for about 100 O, and a uniform background cancels any charge. Its O are matched to the perfect film's by the least movement, which also names any vacant site, and a distance from the defect is from the nearest of that site and its H. r²SCAN and LAK are meta-GGAs, and HSE06 is a screened hybrid. A quadrupole coupling, as NMR sees it, is C_Q = eQV_zz/h, where V_zz is the largest principal value in size of the electric field gradient at the nucleus, with the atoms at rest and no spin. η is that tensor's asymmetry, from 0 to 1, and near 1 the sign of C_Q means little. Q is 2.85783 for ²H, −25.58 for ¹⁷O, 772 for ¹¹⁵In, 107 for ⁷¹Ga and 122 for ⁶⁷Zn, in mb (Pyykkö, Mol. Phys. 116, 1328, 2018), the last good to 8%. The cores are frozen, so their polarisation is left out. The atoms described are any H, any hydroxyl's O, the nearest metal to any H on metal and, where electrons are trapped, the nearby metal or pair of metals whose spheres gain most s electrons in r²SCAN. Beside an H, those must also match the metals that hold the electrons in our DFT code. If that leaves no O or no metal, the most changed one is added, which is that within 4 Å whose 1s level the defect moves most, up or down. In, Ga and Zn count as bonded to O within 2.65, 2.35 and 2.5 Å, and to H within 2.45, 2.2 and 2.25, and H to O within 1.3.", "film's_making": "The film is modelled by 7 cubic, periodic and stoichiometric cells of 150 atoms, with no surface and no hydrogen of their own. A learned potential cooled each from a melt, at 30 K/ps from 1,900 to 700 K, at no pressure. Most compositions were cooled more slowly, but those like this one then tend to crystallise. 1 more of this film's cells was dropped for beginning to crystallise. r²SCAN relaxed the cells to zero pressure, though a cube keeps a shear stress of about 1 GPa, and aged them: it put a vacancy (neutral, and +2) or a proton at each O, or a hydride beside each metal atom, relaxed, undid that and relaxed again, and kept any form that was over 0.04 eV lower with no O–O or metal–metal bond. A wider search can still find lower ones. A sputtered or ALD film isn't made so, and its structure may differ.", "known_errors": "Against PySCF's r²SCAN with all electrons in 11 small molecules, the gradients at In, Ga and Zn were on average 10 to 12% too small with the usual potentials, and 2 to 4% with semicore ones, which free the next s and p shells. With either they were about 4% too small at O, and 3% too large at H. In four cells of amorphous InGaZnO₄, semicore potentials raised In's by 10%, Ga's by 9% and Zn's by 4%. No value here is corrected for that. In five defects' cells with the usual potentials, a cutoff of 600 eV or four k-points moved an element's in r²SCAN by under 1% on average. No larger cell was tried, and no second code has repeated a film.", "lab_check": "Against seven measured couplings of Zn, Ga and O in crystalline oxides and hydroxides, r²SCAN's median miss was 20%, which misses our bar of 15%, LAK's 20% and HSE06's 18%. r²SCAN's were 20 to 26% too small at three Ga, 43% at the one Zn, and up to 17% too large at three O. With semicore potentials, which we tried afterwards, its median miss was 18%. We found none at In or H, or in a film.", "series": "Quadrupole couplings: single H atoms in oxygen vacancies in amorphous Ga–Zn oxide (Ga:Zn = 1:5)", "cell": {"name": "cell 4, site 96", "atoms_with_no_defect": "Ga12 Zn60 O78", "side_Å": 12.46, "film's_density_g/cm³": 5.27}, "charge": "+1", "hydrogen_is": "H on metal", "metals_about_the_vacant_site_in_the_perfect_film": "Ga2Zn", "atoms_within_4_Å_of_the_defect_or_described_below,_by_their_numbers_in_this_cell,_xyz_in_Å": "the vacant site: 0.09 -0.29 0.28; H 149: 0.00 0.00 0.00; Ga 9: -1.71 -0.27 -0.19; Ga 5: 0.97 0.66 -1.29; Zn 16: 0.26 -2.45 1.74; O 125: -1.60 -1.06 -1.82; O 143: 2.33 1.25 -0.19; O 78: -2.24 1.46 -0.38; O 73: -2.44 -0.94 1.33; O 115: 1.63 -0.72 -2.27; O 96: 1.98 -1.60 2.14; O 146: 0.09 1.90 -2.32; Zn 20: 2.75 0.23 1.60; Zn 56: -1.00 2.86 -0.96; Zn 14: -0.13 -1.67 -2.87; Zn 50: -1.74 -0.49 3.11; Zn 54: -0.52 2.55 2.28; O 87: 0.08 3.42 0.67; O 108: -0.81 -3.65 0.82; O 117: 0.65 -3.17 -1.75; O 127: -0.28 -1.87 3.47; Ga 2: 2.29 -2.36 -1.71; O 72: -1.06 1.24 3.48; Zn 57: 2.00 3.23 0.03", "nuclei": [{"nucleus": "²H of atom 149", "is": "an H on metal", "neighbours_(and_how_many_O_each_metal_has)": "Ga at 1.74 Å (3 O), Ga at 1.74 Å (3 O); nearest O at 2.64 and 2.65 Å", "C_Q_MHz": {"r²SCAN": 0.058, "LAK": 0.06, "HSE06": 0.061}, "η": {"r²SCAN": 0.45, "LAK": 0.44, "HSE06": 0.45}}, {"nucleus": "¹⁷O of atom 96", "is": "the most changed O within 4 Å", "neighbours_(and_how_many_O_each_metal_has)": "Zn at 1.95 Å (3 O), Zn at 1.97 Å (4 O), Zn at 2.05 Å (4 O), Zn at 2.10 Å (4 O)", "from_the_defect_Å": 2.95, "in_the_perfect_film": "Zn at 1.94 Å (4 O), Zn at 2.01 Å (4 O), Zn at 2.02 Å (4 O), Zn at 2.03 Å (4 O)", "moved_from_there_Å": 0.11, "in_the_perfect_film_in_r²SCAN": {"C_Q_MHz": -2.57, "η": 0.88}, "C_Q_MHz": {"r²SCAN": -2.96, "LAK": -2.84, "HSE06": -3.03}, "η": {"r²SCAN": 0.76, "LAK": 0.86, "HSE06": 0.72}}, {"nucleus": "⁷¹Ga of atom 9", "is": "the nearest metal to an H on metal", "neighbours": "O at 1.81, 1.82 and 1.82 Å; H at 1.74 Å; nearest metal Ga at 3.03 Å", "from_the_defect_Å": 1.74, "in_the_perfect_film": "O at 1.83, 1.84, 1.84 and 1.86 Å; nearest metal Ga at 3.00 Å", "moved_from_there_Å": 0.08, "in_the_perfect_film_in_r²SCAN": {"C_Q_MHz": -13.4, "η": 0.82}, "C_Q_MHz": {"r²SCAN": 29.0, "LAK": 29.0, "HSE06": 30.6}, "η": {"r²SCAN": 0.51, "LAK": 0.5, "HSE06": 0.51}}], "other_atoms_within_4_Å": {"columns": "the atom (and its neighbours), its distance from the defect in Å, C_Q in MHz in the perfect film in r²SCAN, the same here in r²SCAN, LAK and HSE06, and η here in r²SCAN", "rows": ["Ga 5 (3 O and 1 H, was 4 O) 1.74 7.4 22.2 22.2 23.5 0.36", "Zn 16 (3 O, was 4 O) 2.61 22.4 48.3 49.0 49.6 0.51", "O 125 (GaZn2) 2.64 5.32 5.36 4.92 5.60 0.85", "O 143 (GaZn3) 2.65 -0.91 -1.44 -1.37 -1.55 0.24", "O 78 (Ga2Zn) 2.70 4.92 4.97 4.56 5.22 0.72", "O 73 (GaZn2) 2.82 4.79 5.35 5.00 5.51 0.54", "O 115 (Ga2Zn) 2.88 -3.52 -4.03 -3.80 -4.24 0.43", "O 146 (GaZn3) 3.00 3.28 3.40 3.22 -3.54 0.97", "Zn 20 (4 O) 3.01 8.0 -9.3 -9.4 -9.6 1.00", "Zn 56 (4 O) 3.18 -13.4 -11.2 -11.3 -11.8 0.75", "Zn 14 (4 O) 3.32 24.2 25.3 25.9 25.9 0.81", "Zn 50 (4 O) 3.38 17.8 19.4 19.9 19.8 0.48", "Zn 54 (4 O, was 3 O) 3.46 40.3 36.3 36.8 -38.6 1.00", "O 87 (Zn4) 3.48 -1.56 -1.65 -1.63 -1.65 0.87", "O 108 (GaZn2) 3.53 5.66 5.61 5.15 5.81 0.32", "O 117 (Ga2Zn) 3.57 5.30 5.38 5.00 5.58 0.59", "O 127 (Zn4) 3.58 2.34 -1.56 -1.43 -1.59 0.44", "Ga 2 (4 O) 3.62 -15.5 -15.8 -15.6 -16.4 0.42", "O 72 (Zn4) 3.73 2.78 2.60 -2.44 2.69 0.93", "Zn 57 (4 O) 3.80 -8.0 -7.9 -8.2 -8.2 0.81"]}, "run_times": ["r²SCAN ground state, with core levels and field gradients, in VASP, 2 runs (150 atoms): 437 to 489 s each on 16 vCPUs (AMD EPYC, Intel Xeon).", "LAK ground state, with core levels and field gradients, in VASP (150 atoms): 625 s on 16 vCPUs (AMD EPYC).", "HSE06 ground state, with core levels and field gradients, in VASP (150 atoms): 2,421 s on 16 vCPUs (Intel Xeon)."]}